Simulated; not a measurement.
{"formula": "Mg3Nb2O8", "space_group": "Cmce", "property": "point defect", "of": {"defect": "W on Nb's site"}, "method": {"name": "HSE06 supercell at one k-point, with the atoms held where r²SCAN left them after a search in PBEsol, and corrected for its size", "program": "VASP 6.6.1, with our DFT code for the band gap and the permittivities, and pydefect 0.10.1 for the correction"}, "notes": ["Charges from +1 to −3 were calculated, in a supercell of 78 atoms whose images lie 10.5 Å apart. There, at one mean-value k-point, away from Γ, VASP relaxed 19 defect structures with PBEsol, and then, with r²SCAN, the best at each charge that the defect held. A relaxation stops, often at its first step in the second functional, once it is predicted to gain under 4 meV more in the first or 8 meV in the second, and that gain is counted. One that runs out of steps may have up to 50 meV left. The size correction (after Kumagai and Oba) uses a static permittivity of 8.1 to 9.1 by axis.", "VASP then ran HSE06 on five of the defect's structures and on the perfect cell, with the atoms held. Those are the states that were stable in r²SCAN or might become so, with any other spin that lay lowest in PBEsol but that neither of the two could hold, and the hybrid hasn't tested any other charge. The valence-band top is the perfect cell's highest level, moved by r²SCAN's step from its k-point to the true top, and the gap of 6.1 eV is HSE06's by our DFT code.", "Only the nearest neighbours are listed, so longer bonds may be left out.", "The remaining notes are on the crystal's structure and ground state.", "In a wide-gap oxide of Ti, V, Nb, Ta, Mo or W, the gap in r²SCAN is typically 0 to 15% below the measured edge of absorption, by our tests."], "caution": "Some of these results are doubtful; see the notes after them.", "values": {"host_band_gap_eV": 6.11, "stable_charges": [1, 0, -1, -3], "further_charges_may_be_stable": true, "transition_levels": [{"charges": "+1/0", "above_valence_band_eV": 4.35, "below_conduction_band_eV": 1.76}, {"charges": "0/-1", "above_valence_band_eV": 5.28, "below_conduction_band_eV": 0.84}, {"charges": "-1/-3", "above_valence_band_eV": 5.82, "below_conduction_band_eV": 0.3}]}, "structure": {"cell": {"a": 6.124, "b": 11.861, "c": 8.574}, "sites": [["Mg", "4a", 0, 0, 0], ["Mg", "8e", 0.25, 0.1305, 0.25], ["Nb", "8f", 0, 0.1246, 0.6176], ["O", "8f", 0, 0.0012, 0.2423], ["O", "8f", 0, 0.2434, 0.2322], ["O", "16g", 0.2418, 0.1162, 0.4917]], "relaxed_in": "r²SCAN", "starting_structure": "a guess, made by putting other elements into another crystal's structure, and relaxing or resizing it with learned potentials"}, "ground_state": {"method": "r²SCAN", "program": "our DFT code", "energy_above_hull_meV_per_atom": 46, "magnetic_order": "none"}, "notes_on_the_results": {"notes": ["As the Fermi level rises through the gap, the defect's charge goes from +1 to 0, then −1, then −3. (+1/0) lies 4.35 eV above the valence-band top and 1.76 eV below the conduction-band bottom. (0/−1) lies 5.28 eV above the valence-band top and 0.84 eV below the conduction-band bottom. (−1/−3) lies 5.82 eV above the valence-band top and 0.30 eV below the conduction-band bottom. It takes more than one electron at once, but there the charge −2 lies 0.04 eV higher, so near that a negative U isn't shown.", "Counting from the valence-band top, the study from r²SCAN's energies, in the same gap, has (+1/0) at 4.43 eV; (0/−1) at 5.21 eV; (−1/−2) at 5.78 eV; (−2/−3) at 5.88 eV.", "At a charge of +1, it has 4 O at 1.78 to 1.83 Å, where Nb had 4 O at 1.83 to 1.92 Å. At a charge of 0, with one unpaired electron and 83% of the atoms' spin on one W, it has 4 O at 1.83 to 1.90 Å, where Nb had 4 O at 1.83 to 1.92 Å. At a charge of −1, it has 4 O at 1.82 to 1.96 Å, where Nb had 4 O at 1.83 to 1.92 Å, and one O atom has moved 0.8 Å off its site. At a charge of −3, it has 4 O at 1.83 to 2.15 Å, where Nb had 4 O at 1.83 to 1.92 Å, and lies 0.6 Å off the site.", "Where W has a partly filled d or f shell, its levels are less sure, since its structures and spins come from semilocal functionals, and a hybrid too can misplace such a shell. That near the conduction-band bottom, and at so high a charge, (−1/−3) may not lie in the gap at all, given the error of the correction for the cell's size.", "In the study in r²SCAN, the last electron at a charge of −1 and −3 is bound hardly more deeply, if at all, than one that traps itself in the perfect crystal, which gains 0.91 eV with its self-interaction avoided. So it may belong or pass to the host, and those charges may not be stable. In such a compound of Nb, HSE06's gap may be too wide as well as too narrow, and the levels' depths err with it."], "on_the_method": {"known_error": "Twenty donors' levels were 0.13 eV from measured ones on average, but the eight deeper than 0.1 eV were 0.3 off and the worst 1.2."}}, "run_times": {"this_property": ["Our DFT code, r²SCAN single point (26 atoms, 45 k-points): 11 s on 4 vCPUs (Intel Xeon).", "Our DFT code, HSE06 single point with band energies (26 atoms, 3×3×3 k-mesh, bands at 4 k-points): 2.0 min on 16 vCPUs (Intel Xeon).", "Our DFT code, r²SCAN single point with band energies (26 atoms, 90 k-points, bands at 4 k-points): 23 s on 4 vCPUs (Intel Xeon).", "Our DFT code, r²SCAN DFPT Γ-point phonons, permittivity and Born charges with their ground state (26 atoms, 45 k-points, further k-points of its own for the field's response): 55 s on 16 vCPUs (AMD EPYC).", "pydefect, finite-size charge corrections, 24 runs: 2 to 3 s each on 4 vCPUs, summing to 52 s.", "Its runs, timed or not, include those on the perfect crystal, and the semilocal search for the defect's structures."]}}